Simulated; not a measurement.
{"formula": "C7H7NO2S", "space_group": "P2_1/c", "property": "spin–orbit splittings at the band edges", "method": {"name": "r²SCAN with spin–orbit coupling", "program": "dft", "known_error": "In our tests on 11 semiconductors with no atom heavier than tellurium, r²SCAN's split-off energies were typically 5% under the measured ones (in Carrier and Wei, arXiv:cond-mat/0403409), while its gaps are usually too narrow, and its spin splittings have had only one test against measurement (Sakano et al., arXiv:1205.3005)."}, "notes": ["The bands, and so the gap, were made self-consistent with spin–orbit coupling, with no atom moved.", "The crystal has an inversion, which with time reversal keeps every level twofold, so no band's spins are split.", "Coordinates of k are in the reciprocal axes of the conventional cell.", "The remaining notes are on the crystal's structure and ground state.", "In a crystal of molecules, the gap in r²SCAN+rVV10 was typically 35 to 45% narrower than by G₀W₀ in our tests."], "values": {"r²SCAN_gap_without_the_coupling_eV": 2.15, "r²SCAN_gap_with_the_coupling_eV": 2.15, "valence_top_at": "Γ", "conduction_bottom_at": "zone-boundary point k = (0.5, 0.5, 0)", "valence_spin_splitting_meV": 0, "valence_spin_splitting_coefficient_α_eV_Å": 0, "conduction_spin_splitting_meV": 0, "conduction_spin_splitting_coefficient_α_eV_Å": 0}, "structure": {"cell": {"a": 6.62, "b": 16.354, "c": 7.78, "beta": 122.11}, "sites": [["C", "4e", 0.0942, 0.1116, 0.2504], ["C", "4e", 0.1651, 0.672, 0.9592], ["C", "4e", 0.2483, 0.0763, 0.184], ["C", "4e", 0.2876, 0.5697, 0.7963], ["C", "4e", 0.3315, -0.0014, 0.2083], ["C", "4e", 0.3246, 0.7036, 0.9147], ["C", "4e", 0.3924, 0.6461, 0.8209], ["H", "4e", 0.0958, 0.6023, 0.3613], ["H", "4e", 0.1357, 0.0827, 0.392], ["H", "4e", 0.0802, 0.7035, 0.0264], ["H", "4e", 0.1255, 0.1771, 0.2769], ["H", "4e", 0.3892, 0.7658, 0.9481], ["H", "4e", 0.4461, 0.5143, 0.6509], ["H", "4e", 0.4851, 0.1581, 0.7284], ["O", "4e", 0.2244, 0.1995, 0.0338], ["O", "4e", 0.461, 0.1084, 0.0325], ["N", "4e", 0.3165, 0.1309, 0.0782], ["S", "4e", 0.1003, 0.5721, 0.8898]], "relaxed_in": "r²SCAN+rVV10", "starting_structure": "a measured one from the Crystallography Open Database"}, "ground_state": {"method": "r²SCAN+rVV10", "program": "dft", "energy_above_hull_meV_per_atom": 399, "magnetic_order": "none"}, "notes_on_the_results": {"notes": ["Without the coupling, neither edge is a threefold level that lies clear of the other bands, so no split-off energy is given.", "The remaining notes are on the crystal's structure and ground state.", "Its volume ends 9% smaller than in the measured structure from which it began. The calculation leaves out thermal and zero-point expansion."]}, "run_times": {"this_property": ["r²SCAN single point, 2 runs (72 atoms): 7 s (16 k-points) and 13 s (60 k-points) on 16 vCPUs (AMD EPYC).", "r²SCAN single point with band energies, 3 runs (72 atoms, 16 k-points): from 10 s (bands at 10 k-points) to 17 s (bands at 52 k-points) on 16 vCPUs (AMD EPYC), summing to 39 s.", "r²SCAN+SOC single point with band energies (72 atoms, 16 k-points, with a search for the band edges over many further k-points): 47 s on 16 vCPUs (AMD EPYC).", "Together these used 28 vCPU-minutes."]}}